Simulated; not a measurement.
{"formula": "VMnB", "space_group": "P-62m", "property": "optical response and colour of a metal", "method": {"name": "r²SCAN", "program": "dft", "known_error": "In our tests on 21 metals, its reflectance near 633 nm missed the measured one by 4 percentage points in the median, but by 19 to 28 in copper, TiN and AuAl₂, and in an earlier test by 38 in VN."}, "notes": ["The spectrum is that of independent particles, without local fields or spin–orbit coupling. The free electrons' damping isn't calculated, but taken as 0.1 eV. The transitions between bands are smeared by 0.1 eV, and their lifetimes, which would smooth peaks and dips, are left out.", "A reflectance is a flat surface's at normal incidence, and the colour is that of its mirror reflection in daylight. They and ε are means over polarisations. The film is free-standing and has that mean ε, and the sunlight is AM1.5G. The sphere is far smaller than the wavelength, and a value for a range is a mean over photon energy. The dip is the lowest clear local minimum from 390 to 750 nm, and its place is only rough.", "The lowest plasmon is taken as the first energy at which ε₁ rises through zero with an ε₂ under 2, or under 5 if that zero is sharp."], "structure": {"cell": {"a": 5.844, "c": 2.867}, "sites": [["V", "3f", 0.4098, 0, 0], ["Mn", "3g", 0.7459, 0, 0.5], ["B", "1a", 0, 0, 0], ["B", "2d", "1/3", "2/3", 0.5]], "relaxed_in": "r²SCAN", "starting_structure": "a calculated one from the Open Quantum Materials Database"}, "values": {"unscreened_plasma_energy_of_free_electrons_eV": 2.32, "least_unscreened_plasma_energy_over_polarisations_eV": 2.05, "polarisation_of_plasmon_and_onset": "along c", "lowest_plasmon_eV": null, "interband_onset_eV": null, "reflectance_percent": {"450 nm": 65, "550 nm": 59, "633 nm": 61, "650 nm": 62}, "permittivity_at_633_nm": {"ε1": 10, "ε2": 37}, "dip_in_reflectance": {"wavelength_nm": 550, "reflectance_percent": 59}, "interband_ε2": {"0.5 eV": 20, "0.75 eV": 20, "1 eV": 30, "1.25 eV": 36, "1.5 eV": 43, "2 eV": 36, "3 eV": 25, "5 eV": 11}, "colour_CIELAB": {"L*": 82, "a*": 2, "b*": -4, "C*": 4}, "sunlight_absorbed_by_an_opaque_piece_percent": 39, "daylight_through_a_10_nm_film_percent": 11, "width_of_hyperbolic_range_eV": 0.0, "absorption_of_a_small_sphere_in_water_um2_per_um3": {"400 to 700 nm": 7.3, "700 to 1350 nm": 1.8}, "mean_interband_ε2_from_800_to_2500_nm": 29}, "ground_state": {"method": "r²SCAN", "program": "dft", "energy_above_hull_meV_per_atom": 69, "magnetic_order": "none"}, "notes_on_the_results": {"notes": ["The free electrons' plasma energy is 2.32 eV (2.1 across c and 2.8 along c). The plasmon is given for light polarised along c, where the crystal conducts best. That polarisation's ε₁ first rises through zero at 0.38 eV, but with an ε₂ of 37 that is too damped to count as a plasmon. That polarisation has no plasmon up to 24 eV.", "Up to 8 eV, the mean ε₂ of the transitions between bands has a local peak of 54 at 1.6 eV. For light polarised along c, the ε₂ of the transitions between bands is already over 1 at 0.3 eV, the lowest energy that is looked at, so no onset is given.", "The absorption of a small sphere of it in water has no strong, clear peak between 0.5 and 5 eV, but rises to 48 μm² per μm³ by 5 eV. The sphere's plasmon needs ε₁ near −3.5 and a small ε₂.", "From 2.55 eV to 2.77 eV, ε₁ is negative for one polarisation and positive for another. But to count as hyperbolic it has to be larger in size than ε₂ in both, and no such range is 0.05 eV wide. Within that stretch it comes nearest at 2.67 eV, where ε is −6.0 + 36i across c and 6.7 + 44i along c."]}, "run_times": {"this_property": ["r²SCAN single point with independent-particle optics (9 atoms, 960 k-points, 60 empty bands, k·p interpolation between the k-points): 10 min on 4 vCPUs (AMD EPYC)."]}}